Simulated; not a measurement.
{"formula": "Ti2V11", "space_group": "R-3m", "property": "electric field gradients and quadrupole couplings", "method": {"name": "r²SCAN", "program": "dft", "known_error": "In our tests on 74 crystals, none a known magnet or with a U, 83 quadrupole couplings lay typically 10% from the measured ones, but small ones can be far off, and in four salts with nearly degenerate d orbitals Fe's Mössbauer splittings were mostly 1.6 to 3 times too large."}, "notes": ["The gradients are for atoms at rest. Vzz is the tensor's principal value of largest size. A coupling is the size of eQVzz/h, for the isotope's tabulated quadrupole moment Q (Stone, IAEA, INDC(NDS)-0833, 2021). A site's number counts its element's sites in the structure's order.", "The gradients are those of the magnetic state, whose order, uneven filling of the orbitals or slight distortion can give a site a gradient or an asymmetry that the structure's symmetry forbids. Where it makes a site's atoms differ, the largest is given. An NQR line leaves out the hyperfine field of that order, which would split it.", "The remaining notes are on the crystal's structure and ground state.", "r²SCAN can give a metal moments that are too large, or that the real one lacks, and can choose the wrong order."], "caution": "Some of these results are doubtful; see the notes after them.", "values": {"sites": {"Ti": {"Vzz_1e21_V_per_m2": -2.71, "asymmetry": 0.0, "isotope": "49Ti", "quadrupole_coupling_size_MHz": 16.2, "highest_NQR_line_MHz": 3.47}, "V1": {"Vzz_1e21_V_per_m2": 5.47, "asymmetry": 0.0, "Vzz_axis": "along c", "isotope": "51V", "quadrupole_coupling_size_MHz": 6.88, "highest_NQR_line_MHz": 1.47}, "V2": {"Vzz_1e21_V_per_m2": -0.52, "asymmetry": 0.0, "Vzz_axis": "along c (towards a neighbouring V)", "isotope": "51V", "quadrupole_coupling_size_MHz": 0.654, "highest_NQR_line_MHz": 0.14}, "V3": {"Vzz_1e21_V_per_m2": 3.4, "asymmetry": 0.0, "Vzz_axis": "along c (towards a neighbouring V)", "isotope": "51V", "quadrupole_coupling_size_MHz": 4.27, "highest_NQR_line_MHz": 0.916}, "V4": {"Vzz_1e21_V_per_m2": 3.93, "asymmetry": 0.17, "Vzz_axis": "at 32° to its shortest bond (to V)", "isotope": "51V", "quadrupole_coupling_size_MHz": 4.94, "highest_NQR_line_MHz": 1.06}}}, "structure": {"cell": {"a": 4.875, "c": 26.998}, "sites": [["Ti", "6c", 0, 0, 0.1669], ["V", "3a", 0, 0, 0], ["V", "6c", 0, 0, 0.351], ["V", "6c", 0, 0, 0.4554], ["V", "18h", 0.1642, 0.8358, 0.7402]], "relaxed_in": "r²SCAN", "starting_structure": "a calculated one from the Open Quantum Materials Database"}, "ground_state": {"method": "r²SCAN", "program": "dft", "energy_above_hull_meV_per_atom": 94, "magnetic_order": "ferrimagnetic"}, "notes_on_the_results": {"notes": ["By Löwdin's projections, V1's d orbitals hold 4.08 electrons, and dxy + dx²−y² − (dxz + dyz)/2 − dz² is −0.23, with z along the axis of Vzz; V3's d orbitals hold 3.93 electrons, and dxy + dx²−y² − (dxz + dyz)/2 − dz² is −0.02, with z along the axis of Vzz; V4's d orbitals hold 4.11 electrons, and dxy + dx²−y² − (dxz + dyz)/2 − dz² is −0.17, with z along the axis of Vzz. These counts move charge from anions to cations, so they compare only between sites with like neighbours, and to about 0.03 electron. A positive imbalance makes Vzz more positive, but uneven p orbitals, which aren't counted, often outweigh it.", "At Ti, a coarser mesh of k-points may change the gradient by up to a quarter, or by 0.04 × 10²¹ V/m² where it is small."]}, "run_times": {"this_property": ["r²SCAN single point with electric field gradients, 2 runs (13 atoms, spin-polarised): 28 s (500 k-points) and 65 s (1,323 k-points) on 16 vCPUs (AMD EPYC).", "r²SCAN single point (13 atoms, 500 k-points, spin-polarised): 30 s on 16 vCPUs (AMD EPYC).", "Together these used 33 vCPU-minutes."]}}